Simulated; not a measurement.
{"formula": "SeO2", "space_group": "P4_2/mbc", "property": "relaxed structure and ground state", "method": {"name": "B3LYP", "program": "dft", "in_general": "The crystal is relaxed with density functional theory in a plane-wave PAW code, using B3LYP, a hybrid functional that was fitted to molecules, with a fifth of exact exchange, with spin. DFT starts from a learned potential's guess (PET-MAD or PET-OMat) where that lies near the starting structure, and from the starting structure too where the guess goes far. A few collinear magnetic orders are tried wherever a moment survives, and the relaxation keeps the starting symmetry unless such an order lowers it. All this is at 0 K, for perfectly ordered crystals, without zero-point energy, spin–orbit coupling, a Hubbard U or long-range dispersion forces. Here r²SCAN relaxes each crystal first and searches its magnetic orders. B3LYP then relaxes it again on a coarser k-mesh, and its energy is corrected to the usual mesh by the change that r²SCAN shows between the two. In HSE06, where we tested it, that leaves an error of about 2 meV per atom in an insulator, and up to 20 in a metal. Where both functionals give a crystal no moments and a gap of over 0.15 eV, and r²SCAN shows that the coarser mesh displaces its structure, that is corrected in the same way."}, "values": {"volume_Å3_per_atom": 16.81, "density_g_per_cm3": 3.65, "formation_energy_eV_per_atom": -0.61, "band_gap_eV": 5.31, "least_direct_gap_eV": 5.73, "magnetic_order": "none"}, "structure": {"cell": {"a": 8.837, "c": 5.165}, "sites": [["Se", "8h", 0.1359, 0.2115, 0], ["O", "8g", 0.3546, 0.8546, 0.25], ["O", "8h", 0.0452, 0.8178, 0]], "relaxed_in": "B3LYP", "starting_structure": "a measured one from the Crystallography Open Database", "before_relaxation": {"space_group": "P4_2/mbc", "cell": {"a": 8.362, "c": 5.061}, "sites": [["Se", "8h", 0.1337, 0.2102, 0], ["O", "8g", 0.362, 0.862, 0.25], ["O", "8h", 0.0571, 0.8249, 0]]}}, "measured": ["Measured at 286 K: a = 8.362 Å and c = 5.061 Å (Ståhl et al., Zeitschrift für Kristallographie 202, 99, 1992; COD 9008418). The relaxed volume is 14.0% larger. In the measured cell, the relaxed fractional coordinates put every atom within 0.12 Å of its measured place."], "notes_on_the_results": {"notes": ["Relaxed SeO₂: space group P4_2/mbc, 24 atoms in the primitive cell, 16.81 Å³ per atom, 3.65 g/cm³", "Neighbours: Se has 3 O (1 at 1.62 and 2 at 1.81 Å) [SeO₃ trigonal pyramid]. O1 has 2 Se at 1.81 Å (125° apart). O2 has 1 Se at 1.62 Å.", "The strongest bonds, judged by their lengths, form chains, and the shortest contact between those is Se–O at 2.97 Å.", "Formation energy: −0.610 eV per atom, from trigonal Se (space group P3_121) and O₂ molecules.", "Magnetism: no moments.", "r²SCAN had relaxed the crystal to 15.17 Å³ per atom.", "Band gap (B3LYP): 5.31 eV, indirect, from Z to M. The least direct gap is 5.73 eV, at M. On this structure r²SCAN's gap is 3.97 eV, and its least direct gap is 4.34 eV."]}, "run_times": {"this_calculation": ["r²SCAN single point, 3 runs (24 atoms): from 8 s (8 k-points) to 19 s (24 k-points, spin-polarised) on 4 vCPUs (AMD EPYC), summing to 44 s.", "r²SCAN relaxation (24 atoms, 24 k-points, 7 steps): 26 s on 4 vCPUs (AMD EPYC).", "r²SCAN relaxation (24 atoms, 128 k-points, 2 steps): 9 s on 16 vCPUs (AMD EPYC).", "B3LYP relaxation (24 atoms, 8 k-points, 8 steps): 70 s on 16 vCPUs (Intel Xeon).", "r²SCAN single point with band energies (24 atoms, 24 k-points, bands at 26 k-points): 6 s on 16 vCPUs (AMD EPYC).", "r²SCAN single point with band energies (24 atoms, 24 k-points, bands at 7 k-points): 12 s on 4 vCPUs (AMD EPYC).", "B3LYP single point (24 atoms, 16 k-points): 15 s on 16 vCPUs (AMD EPYC).", "Together these used 32 vCPU-minutes."]}}